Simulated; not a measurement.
{"formula": "Y12Co6Ag", "space_group": "Im-3", "property": "electric field gradients and quadrupole couplings", "method": {"name": "r²SCAN", "program": "dft", "known_error": "These runs use the DFT code's usual PAW data, as the ground state did."}, "notes": ["The gradients are for atoms at rest. Vzz is the tensor's principal value of largest size. A coupling is the size of eQVzz/h, for the isotope's tabulated quadrupole moment Q (Stone, IAEA, INDC(NDS)-0833, 2021).", "The gradients are those of the magnetic state, whose order, uneven filling of the orbitals or slight distortion can give a site a gradient or an asymmetry that the structure's symmetry forbids. Where it makes a site's atoms differ, the largest is given. An NQR line leaves out the hyperfine field of that order, which would split it.", "The remaining notes are on the crystal's structure and ground state.", "r²SCAN puts the magnetic metals Cr, Fe and Co too low in energy beside many of their compounds, so one that has been made can seem unstable, most of all where that element is among its competing phases.", "r²SCAN can give a metal moments that are too large, or that the real one lacks, and can choose the wrong order."], "caution": "Some of these results are doubtful; see the notes after them.", "structure": {"cell": {"a": 9.703}, "sites": [["Y", "24g", 0, 0.1924, 0.3023], ["Co", "12e", 0.1113, 0, 0.5], ["Ag", "2a", 0, 0, 0]], "relaxed_in": "r²SCAN", "starting_structure": "a calculated one from the Alexandria database"}, "values": {"sites": {"Y": {"Vzz_1e21_V_per_m2": -4.58, "asymmetry": 0.3}, "Co": {"Vzz_1e21_V_per_m2": 5.18, "asymmetry": 0.79, "Vzz_axis": "along ⟨100⟩ (towards a neighbouring Co)", "isotope": "59Co", "quadrupole_coupling_size_MHz": 52.6, "highest_NQR_line_MHz": 10.5}, "Ag": {"Vzz_1e21_V_per_m2": 0.0}}}, "ground_state": {"method": "r²SCAN", "program": "dft", "energy_above_hull_meV_per_atom": 32, "magnetic_order": "ferrimagnetic"}, "notes_on_the_results": {"notes": ["By Löwdin's projections in the DFT code, Co's d orbitals hold 7.96 electrons, and dxy + dx²−y² − (dxz + dyz)/2 − dz² is +0.17, with z along the axis of Vzz. These counts move charge from anions to cations, so they compare only between sites with like neighbours, and to about 0.03 electron. A positive imbalance makes Vzz more positive, but uneven p orbitals, which aren't counted, often outweigh it.", "At Y, a coarser mesh of k-points may change the gradient by up to a quarter, or by 0.04 × 10²¹ V/m² where it is small."]}, "run_times": {"this_property": ["r²SCAN single point with electric field gradients (19 atoms, 8×8×8 k-mesh, spin-polarised): 4.6 min on 16 vCPUs (Intel Xeon).", "r²SCAN single point with electric field gradients on a coarser k-mesh as a check (19 atoms, 6×6×6 k-mesh, spin-polarised): 2.4 min on 4 vCPUs (Intel Xeon).", "r²SCAN single point (19 atoms, 6×6×6 k-mesh, spin-polarised): 66 s on 16 vCPUs (AMD EPYC).", "Together these used 1.7 vCPU-hours."]}}